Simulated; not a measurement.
{"material": "amorphous Al₆₅Si₃₀Ta₅ oxide", "family": "silicate, aluminate and oxynitride glasses", "design": {"Al": 65, "Mg": 0, "Sr": 0, "La": 0, "Y": 0, "Sc": 0, "Ta": 5, "Ti": 0, "nitrogen": 0}, "nominal_atomic_percent": {"Al": 24.07, "Si": 11.11, "Ta": 1.85, "O": 62.96}, "method": "A learned potential (a NEP fitted to r²SCAN) cooled 16 melts of about 401 atoms from 3495 K at 7 K/ps in LAMMPS. Anions were kept from pairing in the melts, and any percentage of N in the name is of the anions. The densities and neighbours are the potential's, at 300 K, over the 16 that stayed amorphous. The mean coordination counts the anions around a cation, which lie within 2.4 Å of Al, 2.1 Å of Si and 2.6 Å of Ta. The neighbours are counted in the same way. The rest are means over small cells, which the potential quenched faster. r²SCAN in the DFT code relaxed the atoms without spin, in a cell whose volume the potential had set, and HSE06 was run on the result. A gap lies between a cell's highest filled and lowest empty levels at Γ, so tail and defect states count. The formation energy is from the elements' crystals and O₂ and N₂ molecules, with no correction. The quench is many orders of magnitude faster than any real melt's, and the glass has no hydrogen or pores, so a deposited film may be denser or lighter. This composition may crystallise or unmix when it is really melted.", "check_against_measurements": {"summary": "This method's density was compared with 56 measurements on bulk silicate, aluminate and oxynitride glasses, of which 23 were new after the potential's last refit. It was 4% low on average and 11% low at worst, in the only glass with Ta, and a change between two glasses was off by 3.7% (root mean square). Only one glass had Ti, and every one with nitrogen also had Mg, Sr, Sc, Y or La. The number density is the same quantity over the known mean mass, so it has the same errors. No deposited film was compared, and nor was any gap, formation energy or coordination number.", "properties": {"density": {"bar": "met", "least_change_taken_as_resolved": "8%"}, "number density": {"bar": "met", "least_change_taken_as_resolved": "8%"}}}, "density_g_per_cm3": {"mean": 3.001, "standard_error": 0.016}, "atoms_per_nm3": {"mean": 78.426, "standard_error": 0.39}, "mean_coordination": {"mean": 4.331, "standard_error": 0.011}, "formation_energy_ev_per_atom": {"mean": -3.028, "standard_error": 0.003}, "r2scan_gap_ev": {"mean": 4.262, "standard_error": 0.162}, "hse06_gap_ev": {"mean": 5.443, "standard_error": 0.144}, "each_glass_density_g_per_cm3": [3.017, 2.957, 3.015, 3.123, 2.983, 3.088, 2.998, 3.006, 2.89, 2.97, 2.907, 3.028, 2.99, 2.934, 3.061, 3.047], "neighbours": {"Al": {"O": {"number": 4.399, "distance_angstrom": 1.82}}, "Si": {"O": {"number": 4.017, "distance_angstrom": 1.634}}, "Ta": {"O": {"number": 5.328, "distance_angstrom": 1.984}}}, "small_cells": {"asked": 6, "relaxed": 6, "with_hse06": 6, "whose_relaxation_ended_early": 0, "with_crystalline_order": 0}, "run_times": ["a learned potential's quench at 7 K/ps in LAMMPS, 4 melts to a run, 4 runs (400 to 402 atoms): 3,079 to 4,834 s each on 4 vCPUs (AMD EPYC).", "a learned potential's quench of 6 small cells in LAMMPS (78 atoms): 288 s on 4 vCPUs (AMD EPYC).", "r²SCAN relaxation, 6 runs (78 to 84 atoms): 19 to 53 s each on 16 vCPUs (AMD EPYC, Intel Xeon).", "r²SCAN single point, 6 runs (78 to 84 atoms): 7 to 9 s each on 16 vCPUs (AMD EPYC).", "HSE06 single point, 6 runs (78 to 84 atoms): 14 to 40 s each on 16 vCPUs (AMD EPYC, Intel Xeon)."]}